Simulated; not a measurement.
{"formula": "BaLa2In2S7", "space_group": "Pbam", "property": "relaxed structure and ground state", "method": {"name": "LAK", "program": "VASP 6.6.1", "in_general": "The crystal is relaxed with density functional theory in VASP, a plane-wave PAW code, using LAK, a meta-GGA functional, with spin. DFT starts from a learned potential's guess (PET-MAD or PET-OMat) where that lies near the starting structure, and from the starting structure too where the guess goes far. A few collinear magnetic orders are tried wherever a moment survives, and the relaxation keeps the starting symmetry unless such an order lowers it. All this is at 0 K, for perfectly ordered crystals, without zero-point energy, spin–orbit coupling, a Hubbard U or long-range dispersion forces. VASP gives the energies, forces and stresses, and our own optimiser moves the atoms and the cell, with the stress corrected for the finite cutoff."}, "values": {"volume_Å3_per_atom": 25.86, "density_g_per_cm3": 4.65, "formation_energy_eV_per_atom": -1.851, "band_gap_eV": 2.14, "least_direct_gap_eV": 2.14, "magnetic_order": "none"}, "structure": {"cell": {"a": 11.842, "b": 12.704, "c": 4.125}, "sites": [["Ba", "2a", 0, 0, 0], ["La", "4g", 0.1188, 0.355, 0], ["In", "4h", 0.2093, 0.622, 0.5], ["S", "2d", 0, 0.5, 0.5], ["S", "4g", 0.1406, 0.7128, 0], ["S", "4h", 0.0873, 0.195, 0.5], ["S", "4h", 0.2145, 0.9393, 0.5]], "relaxed_in": "LAK", "starting_structure": "a calculated one from the Open Quantum Materials Database", "before_relaxation": {"space_group": "Pbam", "cell": {"a": 11.69, "b": 12.489, "c": 4.09}, "sites": [["Ba", "2a", 0, 0, 0], ["La", "4g", 0.1188, 0.3562, 0], ["In", "4h", 0.2098, 0.622, 0.5], ["S", "2d", 0, 0.5, 0.5], ["S", "4g", 0.1402, 0.7166, 0], ["S", "4h", 0.0841, 0.1959, 0.5], ["S", "4h", 0.2139, 0.9366, 0.5]]}}, "notes_on_the_results": {"notes": ["Relaxed BaLa₂In₂S₇: space group Pbam, 24 atoms in the primitive cell, 25.86 Å³ per atom, 4.65 g/cm³", "Neighbours: Ba has 10 S (4 at 3.36, 4 at 3.39 and 2 at 4.01 Å). La has 8 S at 2.92 to 3.37 Å. In has 5 S (4 at 2.49 to 2.58 and 1 at 2.92 Å). S1 has 2 In at 2.92 Å and 4 La at 3.10 Å. S2 has 2 In at 2.50 Å (111° apart), 2 La at 3.19 and 3.37 Å and 1 Ba at 4.01 Å. S3 and S4 have 1 In at 2.49 to 2.58 Å, 2 La at 2.92 to 3.05 Å and 2 Ba at 3.36 to 3.39 Å.", "Formation energy: −1.851 eV per atom, from bcc Ba (space group Im-3m), double hcp La (space group P6_3/mmc, antiferromagnetic in LAK, unlike the real metal), tetragonal In (space group I4/mmm) and orthorhombic S₈ (space group Fddd).", "Magnetism: no moments survive from a start with parallel spins.", "Band gap (LAK): 2.14 eV, direct, at Γ."]}, "run_times": {"this_calculation": ["The learned potential PET-MAD, first guess at the structure, which DFT may not use (24 atoms): 12 s on 4 vCPUs (AMD EPYC).", "VASP, LAK single point (24 atoms, 12 k-points, spin-polarised, light settings): 44 min on 4 vCPUs (AMD EPYC).", "VASP, LAK single point (24 atoms, 32 k-points): 13 min on 16 vCPUs (AMD EPYC).", "The learned potential PET-OMat, finite-difference Hessian to precondition DFT's relaxation (24 atoms): 11 s on 4 vCPUs (AMD EPYC).", "VASP, LAK relaxation (24 atoms, 12 k-points, 5 steps): 26 min on 16 vCPUs (AMD EPYC).", "VASP, LAK single point with band energies (24 atoms, 20 k-points, bands at 63 k-points): 40 min on 16 vCPUs (AMD EPYC).", "Together these used 24 vCPU-hours."]}}